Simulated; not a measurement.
{"material": "amorphous SiO₂/largely crystalline HfO₂ with an oxide layer of 75% Ce and 25% Eu", "family": "dipole layers between amorphous silica and largely crystalline hafnia", "design": {"dopant": "Eu", "codopant": "Ce", "share": 75}, "added_cations_1e14_per_cm2": {"Ce": 5.44, "Eu": 1.81}, "method": "Learned potentials made this structure. NEP89 quenched the two films, and PET-MAD relaxed them, and then, with every mass set to 25 u, melted the middle of the stack at 5000 K, held it at 3200 K for 4.5 ps, cooled it to 1400 K in 9 ps and then to 100 K, and relaxed it. r²SCAN in VASP at 420 eV (PAW, Γ point, dipole correction) then relaxed it for up to 12 steps, towards 0.12 eV/Å. Atoms tagged 0 stayed where the potentials put them, and those tagged 2 moved as one body. A threshold shift is the vacuum step of a blank, which is the same stack with a layer of HfO₂, less this stack's. The learned potential is poor for open 4f shells, so it melted Y in place of Eu, and only the DFT relaxation tells the two apart. There Eu is trivalent, with its 4f electrons held in the core, so their levels are left out of the gap. Our DFT code has no PAW file of Eu, Gd or Yb with 4f in the core, so VASP calculated these cells. The undoped ones are our DFT code's.", "check_against_measurements": "This method missed its check: for six elements, differences between mean shifts were 0.32 V off, where 0.25 was allowed and predicting no change gives 0.44. That supports a large change's direction, and not its size. The other quantities are unchecked. No measured shift was compared for Ce. No measured shift was compared for Eu.", "limits": "There is no silicon channel, gate metal or fixed charge, and the layer was put at the interface by hand. The potentials have no explicit long-range electrostatics. PET-MAD's energies favour large dipoles more than r²SCAN's do, so it probably exaggerates differences between layers. The slab's free faces can set its gap. The melt's height is fixed by an assumed volume for each oxide, which the added thickness mostly repeats.", "note": "This is one small glass. Its step scatters from glass to glass by 0.6 to 1.2 V, depending on the layer, so only the mean of many is a prediction. A state's shares are of its weight inside VASP's PAW spheres, and another division would give other shares.", "zero_of_the_shifts": "The blank only adds HfO₂ to HfO₂, which should shift nothing, yet its vacuum step lies 0.26 ± 0.05 V from that of the stack with no layer, for an unknown cause. So the zero of these shifts is unsure by about that much, and those from the blank were mostly more negative than the measured ones.", "threshold_shift_of_all_cells_V": {"mean": -0.483, "standard_error": 0.062, "cells": 123, "mean_from_the_stack_with_no_layer": -0.203}, "r2SCAN": {"vacuum_step_hafnia_less_silica_eV": -0.315, "slab_gap_eV": 1.284, "highest_filled_state_shares": {"O": 0.93, "Si": 0.0, "Hf": 0.05, "Eu": 0.01, "Ce": 0.01}, "lowest_empty_state_shares": {"O": 0.01, "Si": 0.0, "Hf": 0.0, "Eu": 0.0, "Ce": 0.99}, "threshold_shift_V": -0.635, "largest_force_left_eV_per_angstrom": 0.27, "dopants": {"Ce": {"effective_coordination_number": 4.53, "oxygen_bond_angstrom": 2.218, "share_of_its_oxygens_on_Si": 0.39, "share_of_its_oxygens_on_Hf": 0.48}, "Eu": {"effective_coordination_number": 5.75, "oxygen_bond_angstrom": 2.352, "share_of_its_oxygens_on_Si": 0.3, "share_of_its_oxygens_on_Hf": 0.7}}, "Si_O_Si_bridges": 43, "oxygens_on_one_Si": 10, "O_O_bonds": 0}, "structure_from_the_learned_potentials": {"cell_angstrom": [10.5, 10.5, 29.0], "elements": "O O O O Si O O Si O O O Si O O Si O O Si O O O O O O O O O O Si O Si O Si O O Si O Si O O O O Si O Si O O Si O O Si Si Si O O Si O O O O O Si Si O Si Si O Si Si Si O O O O O O O O O O Hf Hf Hf Hf Hf O Hf O O Hf Hf O O O O O O O O Hf O O O Hf Hf O Hf O O Hf Hf O Hf O O Hf O O O O O O Hf O O Hf Hf Hf O O Hf Hf Hf O Hf O O O O O O O O O Eu Ce O Ce O O O O O O Eu Ce O O Ce O Ce O O O O Ce O", "tags": "01000010101100001000110010110110011101110110101010101000111111100011011021212121222121112212122222112212122111122221211112211211211122221111122111111111111111111111111", "positions_angstrom": [[1.927, 1.31, 7.403], [7.802, 5.776, 12.247], [3.949, 4.829, 5.632], [0.362, 1.265, 5.282], [1.901, 1.433, 5.77], [4.692, 8.739, 5.148], [5.468, 4.138, 12.028], [2.369, 4.428, 5.762], [1.472, 1.13, 11.652], [0.579, 6.617, 7.206], [4.126, 7.629, 12.045], [7.038, 4.46, 11.574], [9.398, 4.539, 6.983], [5.057, 4.369, 7.832], [8.849, 8.543, 5.828], [2.846, 0.21, 5.256], [10.44, 9.467, 11.657], [0.757, 1.27, 8.519], [10.086, 7.746, 5.106], [2.122, 8.178, 5.627], [0.621, 2.149, 14.568], [7.428, 5.561, 18.195], [7.41, 8.107, 5.195], [7.438, 3.297, 8.208], [5.307, 2.743, 9.817], [5.612, 6.641, 6.441], [4.329, 8.1, 9.406], [2.045, 6.956, 10.309], [5.364, 5.053, 6.402], [0.617, 3.476, 12.111], [4.573, 2.997, 11.238], [6.166, 9.104, 7.266], [8.04, 3.655, 6.731], [3.005, 3.343, 10.981], [0.214, 5.227, 9.331], [8.758, 8.416, 8.986], [9.86, 1.13, 7.715], [10.012, 9.15, 13.223], [4.573, 1.642, 12.127], [0.876, 2.508, 9.558], [2.357, 2.89, 5.208], [8.479, 9.991, 9.437], [9.33, 6.099, 12.926], [6.804, 4.389, 5.92], [1.516, 2.683, 11.061], [1.598, 4.3, 7.217], [3.544, 0.633, 14.476], [5.981, 8.136, 5.958], [6.901, 9.596, 11.708], [1.528, 5.65, 5.007], [7.031, 9.576, 10.134], [9.491, 1.085, 6.128], [6.125, 3.843, 8.955], [8.904, 10.156, 5.676], [3.611, 9.394, 7.454], [0.962, 7.053, 5.688], [6.055, 6.491, 14.45], [10.032, 7.711, 9.668], [7.304, 7.966, 9.65], [0.947, 10.404, 9.376], [6.779, 4.896, 10.015], [4.434, 1.798, 13.729], [3.313, 7.938, 10.668], [8.875, 8.168, 7.402], [4.966, 9.235, 8.345], [0.256, 5.11, 7.721], [7.972, 3.196, 11.893], [0.464, 6.539, 10.276], [3.306, 9.262, 5.854], [1.191, 10.185, 10.946], [5.71, 10.232, 9.402], [8.444, 2.309, 5.908], [2.38, 6.644, 23.931], [2.362, 0.362, 20.375], [2.376, 1.395, 23.934], [3.643, 3.126, 14.232], [5.878, 9.084, 23.99], [0.849, 5.624, 18.203], [4.125, 1.434, 21.98], [2.335, 8.101, 20.205], [9.379, 5.273, 22.459], [4.128, 2.688, 23.564], [0.629, 7.936, 23.561], [9.536, 9.749, 18.464], [7.627, 7.937, 23.561], [9.302, 0.049, 16.572], [0.572, 6.822, 19.71], [5.88, 5.51, 20.38], [7.627, 1.437, 21.979], [0.628, 2.686, 23.562], [7.669, 6.697, 19.843], [2.379, 9.085, 23.993], [5.871, 0.474, 16.758], [0.63, 4.158, 22.173], [0.624, 1.436, 21.978], [2.379, 3.836, 23.991], [9.377, 6.641, 23.932], [7.626, 6.687, 21.977], [3.361, 7.929, 15.364], [2.341, 9.554, 18.81], [5.876, 6.644, 23.931], [9.378, 3.832, 23.985], [5.842, 1.796, 14.517], [2.381, 0.023, 22.464], [0.014, 1.751, 16.438], [5.878, 1.395, 23.934], [5.878, 5.273, 22.46], [3.835, 0.48, 18.224], [9.42, 5.687, 20.394], [5.682, 9.59, 18.365], [4.033, 1.731, 19.881], [7.628, 9.41, 22.174], [5.878, 0.024, 22.464], [9.379, 9.081, 23.985], [5.879, 3.835, 23.988], [5.892, 4.228, 18.741], [4.126, 6.685, 21.974], [0.689, 0.708, 18.226], [5.88, 4.294, 16.503], [2.452, 5.572, 20.239], [9.093, 7.963, 19.298], [4.128, 4.158, 22.174], [4.128, 7.935, 23.561], [7.253, 2.779, 18.092], [2.156, 2.91, 19.659], [7.629, 2.688, 23.562], [7.543, 1.643, 19.797], [2.468, 4.501, 18.198], [4.128, 9.408, 22.175], [4.29, 5.682, 18.391], [0.498, 1.833, 19.976], [4.11, 7.012, 19.916], [9.38, 0.023, 22.462], [0.632, 9.409, 22.175], [2.379, 5.273, 22.461], [7.628, 4.16, 22.172], [1.95, 2.831, 16.722], [6.009, 8.003, 19.749], [5.855, 2.796, 20.22], [7.601, 10.411, 18.665], [6.245, 8.259, 16.907], [9.379, 1.391, 23.934], [0.627, 6.684, 21.977], [0.728, 8.531, 18.264], [4.303, 2.053, 16.437], [3.129, 9.099, 13.843], [9.602, 0.153, 20.3], [8.0, 4.132, 16.384], [5.751, 9.286, 14.134], [2.974, 5.218, 16.265], [9.093, 7.723, 13.315], [9.267, 2.685, 19.909], [4.229, 3.109, 18.308], [10.477, 6.182, 11.774], [1.838, 4.067, 14.852], [6.355, 7.776, 12.884], [8.542, 2.226, 15.143], [9.646, 5.025, 14.078], [4.91, 6.666, 16.317], [9.806, 3.426, 17.102], [9.506, 2.312, 13.175], [2.571, 9.347, 11.161], [3.92, 8.383, 18.277], [9.047, 10.384, 13.656], [5.618, 0.28, 20.223], [7.255, 0.133, 15.29], [0.928, 8.989, 13.974]]}, "structure_after_r2SCAN": {"cell_angstrom": [10.5, 10.5, 29.0], "elements": "O O O O Si O O Si O O O Si O O Si O O Si O O O O O O O O O O Si O Si O Si O O Si O Si O O O O Si O Si O O Si O O Si Si Si O O Si O O O O O Si Si O Si Si O Si Si Si O O O O O O O O O O Hf Hf Hf Hf Hf O Hf O O Hf Hf O O O O O O O O Hf O O O Hf Hf O Hf O O Hf Hf O Hf O O Hf O O O O O O Hf O O Hf Hf Hf O O Hf Hf Hf O Hf O O O O O O O O O Eu Ce O Ce O O O O O O Eu Ce O O Ce O Ce O O O O Ce O", "tags": "01000010101100001000110010110110011101110110101010101000111111100011011021212121222121112212122222112212122111122221211112211211211122221111122111111111111111111111111", "positions_angstrom": [[1.927, 1.31, 7.403], [7.697, 5.903, 12.294], [3.949, 4.829, 5.632], [0.362, 1.265, 5.282], [1.901, 1.433, 5.77], [4.692, 8.739, 5.148], [5.301, 4.404, 11.979], [2.369, 4.428, 5.762], [1.648, 1.157, 11.606], [0.579, 6.617, 7.206], [4.135, 7.655, 12.044], [6.908, 4.609, 11.59], [9.398, 4.539, 6.983], [5.057, 4.369, 7.832], [8.849, 8.543, 5.828], [2.846, 0.21, 5.256], [10.341, 9.703, 11.7], [0.757, 1.27, 8.519], [10.086, 7.746, 5.106], [2.122, 8.178, 5.627], [0.29, 2.34, 14.653], [6.785, 6.225, 18.137], [7.41, 8.107, 5.195], [7.438, 3.297, 8.208], [5.254, 2.839, 9.874], [5.612, 6.641, 6.441], [4.296, 8.118, 9.413], [2.052, 6.893, 10.328], [5.364, 5.053, 6.402], [0.402, 3.378, 12.095], [4.437, 3.19, 11.243], [6.166, 9.104, 7.266], [8.04, 3.655, 6.731], [2.863, 3.509, 10.951], [0.187, 5.244, 9.329], [8.776, 8.438, 8.985], [9.86, 1.13, 7.715], [9.872, 9.341, 13.252], [4.426, 1.87, 12.179], [0.814, 2.509, 9.554], [2.357, 2.89, 5.208], [8.469, 10.002, 9.465], [9.246, 6.269, 12.904], [6.804, 4.389, 5.92], [1.428, 2.714, 11.071], [1.598, 4.3, 7.217], [3.284, 0.778, 14.412], [5.981, 8.136, 5.958], [6.866, 9.544, 11.719], [1.528, 5.65, 5.007], [7.023, 9.544, 10.144], [9.491, 1.085, 6.128], [6.124, 3.864, 8.967], [8.904, 10.156, 5.676], [3.611, 9.394, 7.454], [0.962, 7.053, 5.688], [6.304, 6.777, 14.859], [10.08, 7.779, 9.661], [7.322, 7.955, 9.626], [0.948, 10.406, 9.379], [6.782, 4.952, 9.995], [4.146, 2.017, 13.768], [3.294, 7.914, 10.68], [8.875, 8.168, 7.402], [4.966, 9.235, 8.345], [0.256, 5.11, 7.721], [7.737, 3.299, 11.975], [0.453, 6.555, 10.266], [3.306, 9.262, 5.854], [1.168, 10.241, 10.962], [5.71, 10.222, 9.409], [8.444, 2.309, 5.908], [1.88, 7.267, 23.97], [1.851, 0.964, 20.426], [1.876, 2.018, 23.973], [3.254, 3.318, 14.198], [5.377, 9.707, 24.028], [0.414, 6.225, 18.219], [3.625, 2.057, 22.018], [1.891, 8.686, 20.258], [8.878, 5.896, 22.498], [3.628, 3.31, 23.603], [0.129, 8.559, 23.6], [9.033, 10.295, 18.578], [7.126, 8.56, 23.6], [8.823, 0.474, 16.65], [0.098, 7.381, 19.747], [5.396, 6.092, 20.42], [7.127, 2.06, 22.018], [0.128, 3.309, 23.601], [7.171, 7.262, 19.878], [1.878, 9.708, 24.032], [5.406, 1.179, 16.946], [0.129, 4.781, 22.212], [0.124, 2.059, 22.016], [1.878, 4.459, 24.03], [8.876, 7.264, 23.97], [7.125, 7.31, 22.016], [3.307, 7.785, 15.012], [1.865, 10.119, 18.89], [5.376, 7.266, 23.97], [8.878, 4.455, 24.024], [5.539, 2.094, 14.577], [1.88, 0.646, 22.504], [-0.456, 2.215, 16.506], [5.377, 2.017, 23.973], [5.378, 5.896, 22.499], [3.336, 1.071, 18.323], [8.92, 6.275, 20.411], [5.177, 10.249, 18.477], [3.53, 2.315, 19.953], [7.127, 10.033, 22.212], [5.378, 0.646, 22.503], [8.878, 9.704, 24.024], [5.378, 4.458, 24.027], [5.406, 4.783, 18.83], [3.626, 7.307, 22.013], [0.164, 1.238, 18.302], [5.343, 4.734, 16.565], [1.979, 6.167, 20.262], [8.575, 8.527, 19.342], [3.627, 4.781, 22.213], [3.627, 8.558, 23.6], [6.843, 3.428, 18.183], [1.641, 3.493, 19.689], [7.128, 3.31, 23.601], [7.113, 2.238, 19.884], [1.992, 5.049, 18.235], [3.628, 10.031, 22.214], [3.824, 6.273, 18.404], [0.019, 2.402, 20.029], [3.626, 7.593, 19.938], [8.879, 0.646, 22.501], [0.132, 10.032, 22.214], [1.878, 5.896, 22.5], [7.127, 4.782, 22.211], [1.417, 3.255, 16.778], [5.532, 8.565, 19.712], [5.398, 3.353, 20.273], [7.127, 11.034, 18.739], [5.955, 9.136, 16.862], [8.878, 2.014, 23.973], [0.127, 7.307, 22.016], [0.242, 9.096, 18.389], [3.838, 2.772, 16.465], [2.988, 9.287, 13.731], [9.07, 0.771, 20.372], [7.522, 4.548, 16.397], [5.406, 9.467, 14.088], [2.641, 5.412, 16.31], [8.999, 7.887, 13.253], [8.806, 3.283, 19.963], [3.735, 3.713, 18.451], [10.394, 6.252, 11.751], [1.385, 4.43, 14.785], [6.269, 7.9, 13.06], [8.234, 2.593, 15.186], [9.641, 5.284, 14.096], [4.75, 7.081, 16.431], [9.348, 3.942, 17.103], [9.208, 2.346, 13.252], [2.463, 9.273, 11.19], [3.462, 8.992, 18.295], [8.876, 10.526, 13.73], [5.114, 0.858, 20.285], [6.722, 0.377, 15.592], [0.787, 9.149, 14.012]]}, "run_times": ["melt and quench of 2 cells with the learned potential PET-MAD, 64 runs (167 atoms): 2,068 to 5,262 s each on 4 vCPUs (AMD EPYC, Intel Xeon).", "r²SCAN relaxation in VASP, 128 runs (167 atoms): 1,281 to 13,931 s each on 16 vCPUs (AMD EPYC, Intel Xeon).", "HSE06 single point in VASP, 4 runs (167 atoms): 1,666 to 3,541 s each on 16 vCPUs (AMD EPYC, Intel Xeon)."]}